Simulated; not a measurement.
{"formula": "SrIrCu", "space_group": "Imma", "property": "magnetic moments under pressure", "method": {"name": "r²SCAN, from cells of slightly less and more volume with the shape and atoms relaxed, at 0 K", "program": "dft", "known_error": "In our tests of r²SCAN on three strongly magnetic metals, the net moment's fall with pressure was within 12% of the measured one in two of them, but three times too small in YFe₂, and in 29 crystals whose d ln m/d ln V was 1 or more, another meta-GGA found no magnetic order in half, and typically differed by a factor of two in the rest."}, "notes": ["The values leave out spin–orbit coupling.", "The remaining notes are on the crystal's structure and ground state.", "The magnetic orders were compared without spin–orbit coupling, which is strong on Ir, and can change which is lowest."], "caution": "The crystal's structure or ground state is in some doubt; see the notes after the results.", "structure": {"cell": {"a": 5.354, "b": 5.456, "c": 7.651}, "sites": [["Sr", "4e", 0, 0.25, 0.6193], ["Ir", "4c", 0.25, 0.25, 0.25], ["Cu", "4a", 0, 0, 0]], "relaxed_in": "r²SCAN", "starting_structure": "a calculated one from the Alexandria database"}, "values": {"log_moment_slope_with_log_volume": 3.6, "hydrostatic_bulk_modulus_GPa": 101}, "ground_state": {"method": "r²SCAN", "program": "dft", "energy_above_hull_meV_per_atom": 54, "magnetic_order": "ferromagnetic"}, "notes_on_the_results": {"notes": ["With 2% less and more volume (steps of 0.02 in ln V), and the shape and atoms relaxed, in the same magnetic order, the pressure changes by +2.12 and −1.94 GPa, which is a bulk modulus of 101 GPa. Each 1% of volume changes a by 0.16%, b by 0.50% and c by 0.35%.", "The integral of the spin density's size, which is 0.14 μB per atom, changes by −7.45% when squeezed and by +6.95% when stretched, so d ln m/d ln V is 3.60. The net moment changes by −0.019 and +0.017 μB per formula unit.", "The remaining notes are on the crystal's structure and ground state.", "DFT often gives a metal weak moments that the real one lacks, so this one's may not be real."]}, "run_times": {"this_property": ["r²SCAN relaxation in a fixed cell, 8 runs (6 atoms, 9×9×9 k-mesh, spin-polarised): from 10 s (1 step) to 52 s (3 steps) on 16 vCPUs, summing to 3.4 min."]}}